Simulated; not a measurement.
{"formula": "Be2TeSe", "space_group": "P-4m2", "property": "phonon spectrum", "method": {"name": "harmonic phonons by finite displacements in r²SCAN", "program": "The DFT code for the forces and phonopy 4.13 for the interpolation, with our own scripts for the force constants and sums", "known_error": "In our tests of r²SCAN on insulators without moments, the highest optical frequency at Γ, without any longitudinal shift, was typically 1.3% from the measured one (91 crystals) and the entropy at 298 K 1.2% (62), with nine in ten within about 6 and 4%, but one soft polar mode was 30% too low."}, "notes": ["The force constants are from frozen waves at 10 distinct wavevectors, on a superlattice that is at least 15 Å across.", "The LO–TO splitting is from Born charges and ε∞ found by perturbation theory with r²SCAN.", "The sums over the modes are given whether or not the crystal survives to each temperature, and leave out anharmonicity and thermal expansion.", "An instability between the calculated wavevectors could be missed, as could a weak one to a uniform strain.", "The Debye temperature is that of a Debye spectrum with the same mean frequency, and can lie far from the usual one, which rests on the sound waves.", "The dispersion's lines are in the reciprocal axes of the conventional cell, and run from Γ up to the wave that doubles the primitive cell. A point with * is interpolated, which is least sure for the lowest branches, and can make a real mode imaginary. At ζ = 0 the longitudinal modes have their shift for that direction.", "The values leave out spin–orbit coupling.", "The remaining notes are on the crystal's structure and ground state.", "The gap in r²SCAN is typically 20 to 30% too narrow, by our tests.", "With spin–orbit coupling a gap in r²SCAN is usually too narrow, so it needn't be nearer the real one than the gap without."], "structure": {"cell": {"a": 3.834, "c": 5.407}, "sites": [["Be", "2g", 0, 0.5, 0.2705], ["Te", "1a", 0, 0, 0], ["Se", "1c", 0.5, 0.5, 0.5]], "relaxed_in": "r²SCAN", "starting_structure": "a calculated one from the Open Quantum Materials Database"}, "values": {"has_imaginary_modes": false, "highest_frequency_cm-1": 591, "optical_frequencies_at_gamma_cm-1": [122, 122, 190, 400, 400, 471, 481, 481, 567], "frequencies_at_zone_boundary_cm-1": {"R": [75, 78, 92, 97, 185, 194, 415, 444, 457, 485, 517, 542], "Z": [82, 82, 104, 104, 123, 151, 400, 400, 469, 469, 544, 548], "X": [84, 111, 120, 142, 156, 176, 405, 430, 461, 477, 498, 513], "M": [107, 119, 119, 136, 191, 191, 379, 424, 424, 456, 541, 591], "A": [124, 140, 140, 159, 179, 179, 415, 424, 424, 465, 491, 515]}, "dispersion_cm-1": {"(ζ, 0, 0)": {"ζ = 0": [0, 0, 0, 122, 122, 190, 400, 412, 471, 481, 529, 567], "ζ = 1/8*": [28, 38, 59, 122, 134, 186, 401, 414, 468, 481, 529, 553], "ζ = 1/4*": [54, 75, 105, 119, 156, 177, 403, 419, 462, 479, 523, 529], "ζ = 3/8*": [74, 105, 114, 135, 162, 172, 404, 425, 461, 478, 505, 518], "ζ = 1/2": [84, 111, 120, 142, 156, 176, 405, 430, 461, 477, 498, 513]}, "(ζ, ζ, 0)": {"ζ = 0": [0, 0, 0, 122, 122, 190, 400, 412, 471, 481, 529, 567], "ζ = 1/8*": [50, 51, 75, 133, 133, 183, 398, 421, 463, 475, 533, 542], "ζ = 1/4": [90, 91, 125, 152, 153, 169, 390, 442, 448, 463, 492, 551], "ζ = 3/8*": [107, 114, 128, 141, 179, 183, 381, 427, 432, 457, 522, 574], "ζ = 1/2": [107, 119, 119, 136, 191, 191, 379, 424, 424, 456, 541, 591]}, "(0, 0, ζ)": {"ζ = 0": [0, 0, 0, 122, 122, 190, 400, 400, 481, 481, 530, 567], "ζ = 1/8*": [25, 25, 38, 121, 121, 187, 400, 400, 480, 480, 532, 565], "ζ = 1/4*": [49, 49, 74, 118, 118, 178, 399, 399, 476, 476, 536, 560], "ζ = 3/8*": [70, 70, 105, 111, 111, 163, 400, 400, 471, 471, 541, 553], "ζ = 1/2": [82, 82, 104, 104, 123, 151, 400, 400, 469, 469, 544, 548]}}, "density_of_states": {"bin_width_cm-1": 40, "percent_of_modes": [0, 5, 18, 13, 13, 0, 0, 0, 0, 3, 14, 15, 9, 9, 1]}, "mean_frequency_cm-1": 297, "mean_frequency_by_element_cm-1": {"Be": 451, "Te": 127, "Se": 159}, "debye_temperature_of_the_mean_frequency_K": 570, "widest_gap_cm-1": 185, "branch_groups": [{"branches": 6, "range_cm-1": [0, 194], "kinetic_energy_percent": {"Te": 48, "Se": 47}}, {"branches": 6, "range_cm-1": [379, 591], "kinetic_energy_percent": {"Be": 95}}], "zero_point_energy_meV_per_atom": 55.3, "vibrational_free_energy_meV_per_atom": {"50 K": 55, "100 K": 53, "200 K": 40, "298 K": 19, "600 K": -83, "1000 K": -275}, "vibrational_entropy_J_per_K_mol_atoms": {"50 K": 2.2, "100 K": 7.4, "200 K": 16.6, "298 K": 24.1, "600 K": 39.7, "1000 K": 52.0}, "isochoric_heat_capacity_J_per_K_mol_atoms": {"50 K": 4.9, "100 K": 10.2, "200 K": 16.9, "298 K": 20.4, "600 K": 23.6, "1000 K": 24.4}, "isochoric_specific_heat_at_298_K_J_per_g_K": 0.363, "mean_on_site_force_constant_N_per_m": {"Be": 112, "Te": 165, "Se": 144}, "rms_displacement_along_one_axis_at_298_K_Å": {"Be": 0.096, "Te": 0.078, "Se": 0.079}, "rms_displacement_along_one_axis_at_0_K_Å": {"Be": 0.069, "Te": 0.035, "Se": 0.04}, "rms_displacement_by_axis_at_298_K_Å": {"Be": {"c": 0.095, "perpendicular to c": 0.096}, "Te": {"c": 0.079, "perpendicular to c": 0.078}, "Se": {"c": 0.078, "perpendicular to c": 0.08}}}, "ground_state": {"method": "r²SCAN", "program": "dft", "energy_above_hull_meV_per_atom": 42, "magnetic_order": "none"}, "notes_on_the_results": {"notes": ["The optical frequencies at Γ are without the shift of the longitudinal modes, which takes none above the highest.", "The zone's boundary is listed only where a wave doubles the cell. The softest mode there has 95% of its kinetic energy on Te, and moves the atoms mostly perpendicular to c. Te moves furthest."]}, "run_times": {"this_property": ["r²SCAN single point, 21 runs: from 9 s (4 atoms, 256 k-points) to 24 s (8 atoms, 128 k-points) on 4 vCPUs (AMD EPYC), summing to 6.7 min.", "r²SCAN single point, 21 runs (16 atoms, 64 k-points): 12 to 19 s each on 16 vCPUs (AMD EPYC), summing to 5.1 min.", "r²SCAN DFPT permittivity and Born charges with their ground state (4 atoms, 245 k-points, further k-points of its own for the field's response): 19 s on 4 vCPUs (AMD EPYC).", "phonopy, phonon spectrum and thermal properties from given force constants (4 atoms): 1 s on 4 vCPUs (Intel Xeon).", "phonopy, phonon density of states from given force constants (4 atoms): 1 s on 4 vCPUs (Intel Xeon).", "phonopy, phonon dispersion from given force constants (4 atoms): 1 s on 4 vCPUs (Intel Xeon).", "Together these used 1.8 vCPU-hours."]}}